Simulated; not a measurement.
{"formula": "Sr2Zn3Ga4Ge", "space_group": "P-4m2", "property": "relaxed structure and formation energy", "method": {"name": "r²SCAN", "program": "dft", "known_error": "On alloys and other crystals with few anions or none in our tests, it missed measured formation enthalpies by 0.05 eV per atom and volumes by 1.5% on average. Its competing phases and elements may have used any of our builds. Put on one zero, their energies agreed within 0.13 meV per atom in nine of ten, but about one magnetic run in fifty ended in another state."}, "notes": ["A learned potential took the relaxation's first steps, and DFT finished it. No distortion of lower symmetry was looked for, except any that an order of spins or orbitals brings, so the crystal may be unstable against one.", "The hull is built from a list of measured and predicted phases of these elements, in the same method. Most of those were relaxed by a learned potential and then loosely by DFT, which in a few left the potential's cell as it was.", "The states at the Fermi level are averaged over about 0.1 eV.", "A label such as Zn1 counts that element's sites, in the structure's order.", "The formation energy is relative to fcc Sr (ferromagnetic in r²SCAN, unlike the real metal; the moments lower that metal by about 8 meV per Sr atom), hcp Zn, α-Ga and diamond Ge.", "Our list of phases has no other structure of this formula, so none was compared."], "structure": {"cell": {"a": 4.331, "c": 10.878}, "sites": [["Sr", "2g", 0, 0.5, 0.2501], ["Zn", "1a", 0, 0, 0], ["Zn", "2g", 0, 0.5, 0.6323], ["Ga", "1c", 0.5, 0.5, 0.5], ["Ga", "1d", 0, 0, 0.5], ["Ga", "2g", 0, 0.5, 0.8638], ["Ge", "1b", 0.5, 0.5, 0]], "relaxed_in": "r²SCAN", "before_relaxation": {"source": "a calculated one from the Alexandria database", "space_group": "P-4m2", "cell": {"a": 4.41, "c": 10.9}, "sites": [["Sr", "2g", 0, 0.5, 0.2493], ["Zn", "1a", 0, 0, 0], ["Zn", "2g", 0, 0.5, 0.6325], ["Ga", "1c", 0.5, 0.5, 0.5], ["Ga", "1d", 0, 0, 0.5], ["Ga", "2g", 0, 0.5, 0.8645], ["Ge", "1b", 0.5, 0.5, 0]]}}, "values": {"formation_energy_eV_per_atom": -0.399, "energy_above_hull_meV_per_atom": 54, "cohesive_energy_eV_per_atom": 2.72, "band_gap_eV": 0.0, "states_at_fermi_level_per_eV_per_atom": 0.32, "unenhanced_sommerfeld_coefficient_mJ_per_K2_per_mol_of_atoms": 0.76, "density_g_per_cm3": 5.88, "volume_Å3_per_atom": 20.4, "magnetic_order": "none", "dimensions_of_bonding": 3, "is_polar": false, "nearest_neighbours_Å": {"Zn–Ga": 2.52, "Ga–Ge": 2.62, "Sr–Ga": 3.3}, "neighbours": {"Sr": "8 Ga (4 at 3.30 and 4 at 3.48 Å), 6 Zn (4 at 3.32 and 2 at 3.48 Å) and 2 Ge at 3.48 Å", "Zn1": "4 Ga at 2.62 Å, 4 Ge at 3.06 Å and 4 Sr at 3.48 Å [distorted cuboctahedron]", "Zn2": "5 Ga (1 at 2.52 and 4 at 2.60 Å) and 4 Sr at 3.32 Å", "Ga1 and Ga2": "4 Zn at 2.60 Å, 4 Ga at 3.06 Å and 4 Sr at 3.48 Å [distorted cuboctahedron]", "Ga3": "3 Zn (1 at 2.52 and 2 at 2.62 Å), 2 Ge at 2.62 Å and 4 Sr at 3.30 Å", "Ge": "4 Ga at 2.62 Å, 4 Zn at 3.06 Å and 4 Sr at 3.48 Å [distorted cuboctahedron]"}, "lowest_mixture_of_other_formulas": [{"formula": "SrGa4", "space_group": "I4/mmm", "share_of_atoms": 0.44, "formation_energy_eV_per_atom": -0.479, "structure_is_from": "the Materials Project"}, {"formula": "SrZn2GaGe", "space_group": "I4mm", "share_of_atoms": 0.239, "formation_energy_eV_per_atom": -0.447, "structure_is_from": "OQMD"}, {"formula": "Sr4Zn51", "space_group": "R-3", "share_of_atoms": 0.164, "formation_energy_eV_per_atom": -0.219, "structure_is_from": "the Materials Project"}, {"formula": "SrZnGe", "space_group": "P6_3/mmc", "share_of_atoms": 0.157, "formation_energy_eV_per_atom": -0.63, "structure_is_by_analogy": true}], "energy_above_that_mixture_meV_per_atom": 54}, "notes_on_the_results": {"notes": ["No lower state came from starting with parallel spins."]}, "run_times": {"relaxation_and_ground_state": ["The learned potential PET-MAD, first guess at the structure, which DFT may not use (10 atoms): 18 s on 4 vCPUs (AMD EPYC).", "r²SCAN single point, 5 runs (10 atoms): from 9 s (192 k-points, light settings) to 19 s (192 k-points, spin-polarised, light settings) on 4 vCPUs (AMD EPYC), summing to 81 s.", "r²SCAN relaxation, 2 runs (10 atoms, 5 steps): 7 s (196 k-points) and 16 s (432 k-points) on 16 vCPUs (AMD EPYC).", "r²SCAN single point with band energies (10 atoms, 256 k-points, bands at 121 k-points): 13 s on 16 vCPUs (AMD EPYC).", "Together these used 16 vCPU-minutes."]}}